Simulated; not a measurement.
{"formula": "Co2AuGe4", "space_group": "R-3m", "property": "relaxed structure and formation energy", "method": {"name": "r²SCAN", "program": "dft", "known_error": "On alloys and other crystals with few anions or none in our tests, it missed measured formation enthalpies by 0.05 eV per atom and volumes by 1.5% on average. Its competing phases and elements may have used one too. Put on one zero, their energies agreed within 0.13 meV per atom in nine of ten, but about one magnetic run in fifty ended in another state."}, "notes": ["A learned potential took the relaxation's first steps, and DFT finished it. No distortion of lower symmetry was looked for, except any that an order of spins or orbitals brings, so the crystal may be unstable against one.", "The values with spin–orbit coupling rest on a further run, with no atom moved. All the others leave it out.", "The hull is built from a list of measured and predicted phases of these elements, in the same method. Most of those were relaxed by a learned potential and then loosely by DFT, which in a few left the potential's cell as it was.", "In our tests the cohesive energies of 22 transition metals missed by 0.4 eV per atom on average, and a compound carries its elements' errors in proportion.", "The states at the Fermi level are averaged over about 0.1 eV.", "A label such as Ge1 counts that element's sites, in the structure's order.", "The formation energy is relative to ferromagnetic fcc Co (lower in r²SCAN than its usual form), fcc Au and diamond Ge.", "Our list of phases has no other structure of this formula, so none was compared.", "r²SCAN puts the magnetic metals Cr, Fe and Co too low in energy beside many of their compounds, so one that has been made can seem unstable, most of all where that element is among its competing phases. In our tests, the formation energies of CoSb, Co₂P, Zr₂Co, HfCo₂, FeGe, FeSi and Cr₃Si lay about 0.1 to 0.2 eV per atom above measured ones, but those of Pt's alloys with Cr or Fe (CrPt₃, FePt, FePt₃ and Fe₃Pt) lay about as far below."], "structure": {"cell": {"a": 3.812, "c": 25.642}, "sites": [["Co", "6c", 0, 0, 0.1013], ["Au", "3a", 0, 0, 0], ["Ge", "6c", 0, 0, 0.1963], ["Ge", "6c", 0, 0, 0.3965]], "relaxed_in": "r²SCAN", "before_relaxation": {"source": "a calculated one from the Alexandria database", "space_group": "R-3m", "cell": {"a": 3.858, "c": 25.984}, "sites": [["Co", "6c", 0, 0, 0.1011], ["Au", "3a", 0, 0, 0], ["Ge", "6c", 0, 0, 0.1964], ["Ge", "6c", 0, 0, 0.3967]]}}, "values": {"formation_energy_eV_per_atom": -0.012, "energy_above_hull_meV_per_atom": 47, "cohesive_energy_eV_per_atom": 4.07, "band_gap_eV": 0.0, "states_at_fermi_level_per_eV_per_atom": 0.42, "unenhanced_sommerfeld_coefficient_mJ_per_K2_per_mol_of_atoms": 0.98, "density_g_per_cm3": 9.35, "volume_Å3_per_atom": 15.36, "magnetic_order": "none", "formation_energy_with_spin_orbit_eV_per_atom": -0.017, "band_gap_with_spin_orbit_eV": 0.0, "states_at_fermi_level_with_spin_orbit_per_eV_per_atom": 0.42, "dimensions_of_bonding": 3, "is_polar": false, "nearest_neighbours_Å": {"Co–Ge": 2.38, "Co–Au": 2.6}, "neighbours": {"Co": "7 Ge (3 at 2.38, 3 at 2.41 and 1 at 2.44 Å) and 1 Au at 2.60 Å", "Au": "2 Co at 2.60 Å and 6 Ge at 2.73 Å", "Ge1": "4 Co (3 at 2.38 and 1 at 2.44 Å) and 3 Ge at 2.67 Å", "Ge2": "3 Co at 2.41 Å and 3 Au at 2.73 Å"}, "shortest_distances_of_other_pairs_Å": {"Co–Co": 3.81, "Au–Au": 3.81}, "lowest_mixture_of_other_formulas": [{"formula": "CoGe", "space_group": "Pnma", "share_of_atoms": 0.571, "formation_energy_eV_per_atom": -0.104, "structure_is_by_analogy": true}, {"formula": "Ge", "share_of_atoms": 0.286}, {"formula": "Au", "share_of_atoms": 0.143}], "energy_above_that_mixture_meV_per_atom": 47}, "notes_on_the_results": {"notes": ["The relaxed crystal is itself among the listed phases, one from Alexandria.", "No lower state came from starting with parallel or opposed spins."]}, "run_times": {"relaxation_and_ground_state": ["The learned potential PET-OMat, first guess at the structure, which DFT may not use (7 atoms): 11 s on 4 vCPUs (AMD EPYC).", "r²SCAN single point, 10 runs: from 6 s (7 atoms, 392 k-points, light settings) to 27 s (14 atoms, 196 k-points, spin-polarised, light settings) on 4 vCPUs (AMD EPYC), summing to 2.1 min.", "r²SCAN single point, 2 runs (14 atoms, 196 k-points, spin-polarised, light settings): 16 s each on 16 vCPUs (AMD EPYC).", "r²SCAN relaxation (7 atoms, 432 k-points, 6 steps): 16 s on 4 vCPUs (AMD EPYC).", "r²SCAN single point with band energies (7 atoms, 400 k-points, bands at 276 k-points): 10 s on 16 vCPUs (AMD EPYC).", "r²SCAN single point with density of states (7 atoms, 256 k-points, 2,048-point k-mesh for the density of states): 18 s on 4 vCPUs (AMD EPYC).", "r²SCAN+SOC single point with density of states (7 atoms, 256 k-points, 2,048-point k-mesh for the density of states): 19 s on 16 vCPUs (AMD EPYC).", "Together these used 28 vCPU-minutes."]}}